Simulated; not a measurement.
{"formula": "TlMnIn2O6", "space_group": "P1", "property": "relaxed structure and formation energy", "method": {"name": "r²SCAN+U (U = 1.7 eV on Mn)", "program": "dft", "known_error": "On oxides and halides with a U in our tests, it missed measured formation enthalpies by 0.03 eV per atom and volumes by 1% on average. Its competing phases and elements may have used any of our builds. Put on one zero, their energies agreed within 0.13 meV per atom in nine of ten, but about one magnetic run in fifty ended in another state."}, "notes": ["A learned potential took the relaxation's first steps, and DFT finished it. No distortion of lower symmetry was looked for, except any that an order of spins or orbitals brings, so the crystal may be unstable against one.", "The values with spin–orbit coupling rest on a further run, with no atom moved and the spins started along c. All the others leave it out.", "The hull is built from a list of measured and predicted phases of these elements, in the same method. Most of those were relaxed by a learned potential and then loosely by DFT, which in a few left the potential's cell as it was.", "The energies of the metals with a U, and of O₂, F₂ and Cl₂, each have a shift that is fitted to measured formation enthalpies.", "A label such as In1 counts that element's sites, in the structure's order.", "The formation energy is relative to hcp Tl, Mn's fitted energy, tetragonal In and O₂'s fitted energy.", "Our list of phases has no other structure of this formula, so none was compared.", "Its gap is called direct or indirect in the zone of the magnetic cell, which is twice as large as the crystal's primitive cell and folds its bands.", "In our tests on oxides, the gap in r²SCAN with a U missed measured ones by 0.5 eV on average, and was about as often too wide as too narrow.", "r²SCAN+U can choose the wrong magnetic order, or give one to a crystal that really has none."], "caution": "Some of these results are doubtful; see the notes after them.", "values": {"formation_energy_eV_per_atom": -1.635, "energy_above_hull_meV_per_atom": 69, "band_gap_eV": 0.56, "gap_is_direct": true, "least_direct_gap_eV": 0.56, "density_g_per_cm3": 7.73, "volume_Å3_per_atom": 12.56, "magnetic_order": "antiferromagnetic", "kind_of_order_is_decided_in_this_method": true, "net_moment_μB_per_formula_unit": 0.0, "formation_energy_with_spin_orbit_eV_per_atom": -1.625, "band_gap_with_spin_orbit_eV": 0.57, "dimensions_of_bonding": 3, "is_polar": true, "nearest_neighbours_Å": {"Mn–O": 1.94, "In–O": 2.11, "Tl–O": 2.12}, "neighbours": {"Tl": "6 O at 2.12 to 2.53 Å [TlO₆ octahedron, uneven bonds, angles 75 to 108°]", "Mn": "6 O (4 at 1.94 to 2.00 and 2 at 2.24 to 2.26 Å) [MnO₆ octahedron, uneven bonds, angles 80 to 102°]", "In1 and In2": "6 O at 2.11 to 2.31 Å [InO₆ octahedron, angles 68 to 107°]", "O1 and O6": "2 In at 2.11 to 2.23 Å, 1 Tl at 2.12 to 2.28 Å and 1 Mn at 2.24 to 2.26 Å", "O2, O3 and O5": "1 Mn at 1.94 to 2.00 Å, 2 In at 2.12 to 2.31 Å and 1 Tl at 2.22 to 2.48 Å", "O4": "1 Mn at 1.95 Å, 2 In at 2.13 and 2.23 Å and 1 Tl at 2.53 Å"}, "shortest_distances_of_other_pairs_Å": {"Mn–In": 3.05, "Tl–In": 3.13, "Tl–Mn": 3.81, "In–In": 3.83}, "lowest_mixture_of_other_formulas": [{"formula": "In2O3", "space_group": "Ia-3", "share_of_atoms": 0.5, "formation_energy_eV_per_atom": -1.94, "structure_is_from": "the Materials Project"}, {"formula": "TlMn6O12", "space_group": "C2/m", "share_of_atoms": 0.317, "formation_energy_eV_per_atom": -1.829, "structure_is_by_analogy": true}, {"formula": "Tl2O3", "space_group": "Ia-3", "share_of_atoms": 0.125, "formation_energy_eV_per_atom": -0.872, "structure_is_from": "the Materials Project"}, {"formula": "Tl4O3", "space_group": "P2_1/m", "share_of_atoms": 0.058, "formation_energy_eV_per_atom": -0.791, "structure_is_from": "the Materials Project"}], "energy_above_that_mixture_meV_per_atom": 69}, "structure": {"cell": {"a": 5.431, "b": 5.438, "c": 5.714, "alpha": 61.94, "beta": 63.63, "gamma": 61.63}, "sites": [["Tl", "1a", 0, 0, 0], ["Mn", "1a", 0.4813, 0.481, 0.5485], ["In", "1a", 0.2786, 0.2683, 0.1794], ["In", "1a", 0.7839, 0.7836, 0.6481], ["O", "1a", 0.0778, 0.6625, 0.8617], ["O", "1a", 0.2121, 0.5647, 0.3632], ["O", "1a", 0.4069, 0.1079, 0.8185], ["O", "1a", 0.5665, 0.8497, 0.3615], ["O", "1a", 0.6592, 0.4031, 0.827], ["O", "1a", 0.8831, 0.1789, 0.3385]], "relaxed_in": "r²SCAN+U (U = 1.7 eV on Mn)", "before_relaxation": {"source": "a calculated one from the Alexandria database", "space_group": "P1", "cell": {"a": 5.507, "b": 5.51, "c": 5.802, "alpha": 61.91, "beta": 63.63, "gamma": 61.62}, "sites": [["Tl", "1a", 0, 0, 0], ["Mn", "1a", 0.4823, 0.4823, 0.5461], ["In", "1a", 0.2792, 0.2695, 0.177], ["In", "1a", 0.7852, 0.7851, 0.6461], ["O", "1a", 0.0819, 0.6642, 0.8562], ["O", "1a", 0.2125, 0.5668, 0.3594], ["O", "1a", 0.4076, 0.1083, 0.8175], ["O", "1a", 0.5694, 0.8524, 0.3583], ["O", "1a", 0.6612, 0.4041, 0.8245], ["O", "1a", 0.883, 0.1816, 0.3368]]}}, "notes_on_the_results": {"notes": ["Through its 6 O, Tl shares a face with 1 In, edges with 3 In, and corners with 6 Mn and 3 In. Through its 6 O, Mn shares a face with 1 In, edges with 3 In, and corners with 6 Tl and 3 In. Through its 6 O, In1 shares a face with 1 Mn, edges with 3 Tl, and corners with 3 Mn and 6 In (In–O–In 123 to 138°). Through its 6 O, In2 shares a face with 1 Tl, edges with 3 Mn, and corners with 3 Tl and 6 In (In–O–In 123 to 138°).", "Occupations of the d shells' natural orbitals, out of 1 for each spin, with U = 1.7 eV on Mn: Mn, majority 1.00 × 2, 0.99, 0.98, 0.47 and minority 0.24, 0.14, 0.08, 0.06, 0.05.", "The electrons with a U may settle in several states, and this is the lowest that a search found in this cell.", "Spin–orbit coupling changes the gap by at most a third, and on average narrows the direct gaps by under a third of the least one, so the bands are taken not to be inverted by it."]}, "run_times": {"relaxation_and_ground_state": ["The learned potential PET-OMat, first guess at the structure, which DFT may not use (10 atoms): 11 s on 4 vCPUs (AMD EPYC).", "r²SCAN+U single point, 4 runs (spin-polarised): from 16 s (20 atoms, 24 k-points, light settings) to 32 s (10 atoms, 80 k-points) on 4 vCPUs (Intel Xeon), summing to 97 s.", "r²SCAN+U single point, 16 runs (spin-polarised): from 5 s (10 atoms, 144 k-points, light settings) to 68 s (20 atoms, 196 k-points) on 16 vCPUs, summing to 6.1 min.", "r²SCAN+U search for the lowest filling of the orbitals, 2 runs (spin-polarised, light settings): 12 s (20 atoms, 12 k-points) and 27 s (10 atoms, 3×3×3 k-mesh) on 4 vCPUs (Intel Xeon).", "r²SCAN+U relaxation (10 atoms, 168 k-points, spin-polarised, 7 steps): 39 s on 16 vCPUs (Intel Xeon).", "r²SCAN+U single point with band energies, 3 runs (20 atoms, spin-polarised): from 9 s (60 k-points, bands at 15 k-points) to 2.4 min (196 k-points, bands at 274 k-points) on 16 vCPUs, summing to 3.5 min.", "r²SCAN+U+SOC single point with band energies, 2 runs (20 atoms, 60 k-points): 23 s (bands at 15 k-points) and 77 s (with a search for the band edges over many further k-points) on 16 vCPUs.", "Together these used 3.3 vCPU-hours."]}}